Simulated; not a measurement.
{"formula": "Sc8Se3S4", "space_group": "C2/m", "property": "orbital make-up of the electronic states", "method": {"name": "r²SCAN, with Löwdin's projections of the states", "program": "our DFT code", "known_error": "In our tests on 61 crystals, our DFT code and VASP agreed within 0.05 eV on a centre and 1 point on a share nine times in ten, but another choice of orbitals often changes a share by 10 to 60% of itself, and typically moves a centre by 0.1 eV, or by 0.3 for an early metal's d and 0.7 for a metal's p."}, "notes": ["Our DFT code projects the states on free atoms' orbitals, made orthogonal by Löwdin's method, and our own script averages over energy, so counts and shares are approximate.", "A shell's centre is the mean energy of the middle 80% of its filled states, over all its element's atoms, and its marks are the means around their 10% and 90% points. Its count includes its share of the bonds, so a formally empty shell has one too.", "Energies are from the Fermi level, and states are counted down to −17 eV. A shell may have gaps between its marks, so its centre is a mean and needn't be a level. Weight in a distant band can pull a mark far out, and the centre too.", "Densities of states are of both spins, and are converged to about 5%, except beside narrow peaks and in dips. Those at the Fermi level are averaged over about 0.1 eV, so beside a steep edge they take in its tail.", "The rest of the states lies in shells that aren't named, such as most elements' outer s, or in no orbital, as between the atoms. Most metals' empty p shells aren't projected on, so their neighbours' counts and shares take in part of that weight.", "The d shell of Sc is wide enough to take in part of the neighbours' states, so its weight in the filled states and at the Fermi level can be too high.", "These states are calculated without spin–orbit coupling, which would split Se 4p."], "values": {"filled_shells": {"Sc 3d": {"electrons_per_atom": 2.0, "centre_eV": -3.09, "lower_mark_eV": null, "upper_mark_eV": -0.3}, "Se 4p": {"electrons_per_atom": 4.7, "centre_eV": -5.26, "lower_mark_eV": -6.8, "upper_mark_eV": -4.0}, "S 3p": {"electrons_per_atom": 4.7, "centre_eV": -5.69, "lower_mark_eV": -7.0, "upper_mark_eV": -4.5}}, "states_at_the_fermi_level_per_eV_per_atom": 0.45, "mean_states_per_eV_per_atom_in_ranges_from_the_fermi_level": {"−1.5 to 0 eV": 0.42, "−0.3 to 0 eV": 0.42, "0 to 0.3 eV": 0.62, "0 to 1.5 eV": 0.92}, "shares_at_the_fermi_level_percent": {"Sc 3d": 88, "S 3p": 2, "Se 4p": 2, "the rest": 8}, "states_at_the_fermi_level_per_eV_per_atom_of_its_element": {"Sc 3d": 0.75, "Se 4p": 0.051, "S 3p": 0.039}}, "structure": {"cell": {"a": 10.561, "b": 10.59, "c": 7.475, "beta": 135.01}, "sites": [["Sc", "4g", 0, 0.2639, 0], ["Sc", "4h", 0, 0.2592, 0.5], ["Sc", "4i", 0.266, 0, 0.0139], ["Sc", "4i", 0.2687, 0, 0.5204], ["Se", "2a", 0, 0, 0], ["Se", "4f", 0.25, 0.25, 0.5], ["S", "2b", 0, 0.5, 0], ["S", "2d", 0, 0.5, 0.5], ["S", "4e", 0.25, 0.25, 0]], "relaxed_in": "r²SCAN", "starting_structure": "a calculated one from the Alexandria database"}, "ground_state": {"method": "r²SCAN", "program": "our DFT code", "energy_above_hull_meV_per_atom": 71, "magnetic_order": "none"}, "notes_on_the_results": {"notes": ["Part of Sc 3d lies far down, among the s bands, which pull its lower mark down to −9.1 eV, so that isn't given as a value.", "Within 1.5 eV of the Fermi level the density of states, per eV and atom and averaged over about 0.1 eV, is highest (1.54) at the upper end of that range. Within 1.5 eV of the Fermi level it is lowest (0.21) at the lower end of that range."]}, "run_times": {"this_property": ["Our DFT code, r²SCAN single point with density of states (15 atoms, 7×7×7 k-mesh, 13×13×13 k-mesh for the density of states): 4.4 min on 16 vCPUs (Intel Xeon)."]}}